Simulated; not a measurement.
{"series": "Guests making the same hops into vacancies of amorphous Ta₂N, in which only the guest changes", "guest": "Pt", "host": "amorphous Ta₂N", "what": "One Pt atom on a site of Ta, hopping into a vacancy of that site's element beside it. A real glass needn't diffuse by vacancies, which can close up, above all when it's warm.", "method": "Plane-wave PAW DFT in our DFT code, in neutral cells at the host's own lattice, with a Gaussian smearing of 0.1 eV and no vibrational terms. r²SCAN relaxed the atoms to about 0.025 eV/Å, and ran climbing-image elastic bands to 0.06, at the one k-point (¼, ¼, ¼) and without the program's default test that a top has only one unstable direction. Its energies are single points with a search for lower electronic states, on a shifted 2×2×2 mesh, with a smooth cutoff centred on 570 eV, and are extrapolated to no smearing. PBEsol and RPBE have the same structures, scaled to the host's volume in that functional, with no relaxation or search of their own, so a very low barrier can come out negative. They start from r²SCAN's state, or for a foreign guest from V to Ni afresh, with a moment on it.", "search": "The learned potential PET-MAD-S 1.6 tried 24 random vacancies, each with up to three of its nearest like atoms. 23 stayed open at both ends of a hop with a barrier, and each took its easiest such hop. r²SCAN ran 12 of them for the host's own atom, and these are among those that it confirmed. So they aren't a fair sample of all its sites, and probably favour that atom over a guest. A guest starts from that atom's band. The potential also relaxed three bowed paths for it, and r²SCAN ran the lowest that went another way, if that was about as low. Other neighbours' hops, and the vacancy's way back round the guest, weren't tried.", "definitions": "The substitution energy is that of exchanging a host atom for the guest, with both elements as reservoirs. It and the binding count from any lower state to which the host relaxed once its atom was put back (host_settled_by_eV). A vacancy's formation energy is against its own element too. The binding is positive where the guest makes the vacancy cheaper to form. The barrier is the path's top over its start. The activation over the host's own atom is the guest's barrier, less that atom's on the same hop and less the binding. An element's reference is its crystal, relaxed in each functional: face-centred cubic Pt; body-centred cubic Ta. A rate is (kT/h) exp(−barrier/kT), with that prefactor assumed, for a guest that is already at the start. It ignores the hop back, and so is no rate of diffusion. Neighbours lie within 0.45 Å of the sum of the two covalent radii. Charges and volumes are Bader's, and are null where the program warned of unstable basins at or beside the guest, and for Be, whose charges proved erratic. Moments are Hirshfeld's, and in a host that is otherwise no magnet a small one on the cell alone may be an artefact. atoms_near lists those within 3.6 Å of the guest, by their x, y and z from it in Å. band is at the one k-point, and gives each image's distance of the guest from its start in Å, and its energy in eV. Of the other bands, an unfinished one was usually stopped as too high, so its top is no saddle, and one to no well ends under 0.05 eV below its top. band's_warnings are the program's own codes. estimated_change_at_a_relaxed_volume_eV comes from the pressures and the bulk modulus, and isn't included in any value.", "lab_check": "This sort of host hasn't been checked. In metallic glasses, changes between guests in the main method's mean activation over the host's own atom missed those in measured activation energies of diffusion by 105% of their size.", "known_errors": "Sites differ, and one guest's barriers in one host scatter by a median 60% of their mean. A missed path leaves a barrier too high. Twice as many bowed paths from another seed moved 48 barriers by a mean of 0.000 eV (0.0% of their mean size). Going from the one k-point to the mesh moved 1309 barriers of voids and vacancies by a mean of 0.05 eV (5% of their mean size), and a 3×3×3 mesh then moved 16 voids' barriers by a mean of 0.02 eV (1% of their mean size). VASP's r²SCAN, on the same structures, differed from 23 barriers by a mean of 0.005 eV (0.5% of their mean size). The test of a top's order left 13 voids' barriers unchanged, 12 of them in metallic glasses. Three more, in trial cells of nitrides, gave no comparison, as the repeat found a lower start. No larger cell was tried.", "the_host": {"cells": "3 periodic cells with no surface, chosen from four or five for a low energy and no strong Bragg peak, though so small a cell can be partly ordered or demixed. Learned potentials quenched them from the melt (NEP89, under 1 GPa, at about 600 K/ps; PET-MAD-S 1.6 at about 3000 K/ps), with springs to keep hot anions from pairing. The learned PET-MAD-S 1.6 annealed each briefly and kept whichever of 460 or more local disturbances, swaps of unlike atoms among them, lowered it, and r²SCAN relaxed it to about zero stress. Such a glass can still settle further, and a deposited film can be more porous, less pure or crystalline.", "atoms_in_a_cell": {"N": 36, "Ta": 72}, "in_r²SCAN_without_spin": {"density_g_cm3": 14.87, "one_cell's_rough_bulk_modulus_GPa": 240, "states_at_the_Fermi_level_per_eV_and_atom": 0.42, "mean_Bader_charges_e": {"N": -1.76, "Ta": 0.88}}}, "over_the_hops": {"on_Ta_sites": {"substitution_energy_eV": {"count": 4, "mean": {"r²SCAN": 1.11, "PBEsol": 1.32, "RPBE": 1.05}, "r²SCAN's_range": [-0.6, 2.64], "r²SCAN's_standard_error": 0.76, "methods'_agreement_beyond_0.05_eV": {"on_each_member's_sign": {"agree": 4, "disagree": 0}, "on_each_pair's_order": {"agree": 6, "disagree": 0}}}, "binding_to_the_vacancy_eV": {"count": 1, "mean": {"r²SCAN": 0.28, "PBEsol": 0.1, "RPBE": 0.34}, "methods'_agreement_beyond_0.05_eV": {"on_each_member's_sign": {"agree": 1, "disagree": 0}}}, "barrier_eV": {"count": 3, "mean": {"r²SCAN": 0.55, "PBEsol": 0.53, "RPBE": 0.51}, "r²SCAN's_range": [0.49, 0.6], "r²SCAN's_standard_error": 0.03, "methods'_agreement_beyond_0.05_eV": {"on_each_member's_sign": {"agree": 3, "disagree": 0}, "on_each_pair's_order": {"agree": 0, "disagree": 0, "too_close_to_tell": 3}}}, "activation_over_the_host's_own_atom_eV": {"count": 1, "mean": {"r²SCAN": -0.44, "PBEsol": -0.24, "RPBE": -0.55}, "methods'_agreement_beyond_0.05_eV": {"on_each_member's_sign": {"agree": 1, "disagree": 0}}}}}, "hops": [{"hop": 1, "cell": 1, "between_sites_of": "Ta", "left_the_site": "With no vacancy beside it, the guest slid 1.1 Å off the site.", "no_binding": "Beside the vacancy the guest led to an arrangement that is lower for the host's own atom too, and that gain would count as binding.", "doubts": ["At the start, the guest lies over 1 Å from its place in the hop of the host's own atom.", "Some of these results are doubtful; see the notes after them."], "barrier_eV": {"r²SCAN": 0.49, "PBEsol": 0.37, "RPBE": 0.5}, "end_over_start_eV": {"r²SCAN": -1.26, "PBEsol": -1.13, "RPBE": -1.17}, "substitution_energy_eV": {"r²SCAN": 0.29, "PBEsol": 0.54, "RPBE": 0.26}, "barrier_of_the_host's_own_atom_eV": {"r²SCAN": 0.29, "PBEsol": 0.47, "RPBE": 0.35}, "vacancy's_formation_energy_with_no_guest_eV": {"r²SCAN": 2.66, "PBEsol": 2.77, "RPBE": 2.37}, "log10_of_the_hop's_rate_per_s": {"100 °C": {"r²SCAN": 6.2, "PBEsol": 7.9, "RPBE": 6.1, "spread": 1.8}, "400 °C": {"r²SCAN": 9.5, "PBEsol": 10.4, "RPBE": 9.4, "spread": 1.0}}, "in_r²SCAN": {"with_no_vacancy": {"distance_from_the_site_Å": 1.1, "neighbours": {"N": {"count": 1, "shortest_Å": 2.16, "mean_Å": 2.16}, "Ta": {"count": 9, "shortest_Å": 2.67, "mean_Å": 2.94}}, "charge_e": -1.2, "volume_Å³": 21.5, "moment_μB": 0.0}, "at_the_start": {"neighbours": {"N": {"count": 1, "shortest_Å": 2.22, "mean_Å": 2.22}, "Ta": {"count": 8, "shortest_Å": 2.63, "mean_Å": 2.99}}, "charge_e": -0.94, "volume_Å³": 23.0, "moment_μB": 0.0, "atoms_near": "N -0.02 0.15 -2.21; Ta 2.34 1.08 0.56; N -0.70 -2.03 1.66; Ta 0.74 -0.78 2.51; Ta 1.93 -0.97 -1.72; Ta 0.60 -2.78 0.28; Ta -1.84 1.35 -1.74; N 1.02 2.61 1.24; N -0.63 0.64 3.08; N -2.62 -0.60 -1.86; N 0.55 -2.61 -1.90; Ta -2.32 -0.48 2.27; Ta -1.03 -1.54 -2.78; N 2.19 2.31 -1.27; Ta 0.97 1.77 -2.78; Ta 0.42 3.54 -0.46"}, "at_the_top": {"neighbours": {"N": {"count": 3, "shortest_Å": 2.13, "mean_Å": 2.29}, "Ta": {"count": 7, "shortest_Å": 2.6, "mean_Å": 2.97}}, "charge_e": -0.45, "volume_Å³": 20.9, "moment_μB": 0.0, "atoms_near": "N -0.26 -0.25 2.10; N 0.48 -0.81 -2.07; N 1.64 1.65 0.79; Ta -1.41 0.30 -2.17; Ta 2.87 0.05 0.09; Ta 0.97 2.56 -0.95; Ta 1.21 -1.76 2.02; Ta -1.88 -1.50 1.76; N -0.20 -2.96 1.09; Ta 1.37 1.00 2.67; Ta -2.02 2.63 -0.36; N -3.29 -0.66 0.57; N 2.67 1.32 -1.79; N -2.05 -1.67 -2.34; Ta 1.37 0.64 -3.22"}, "moving_most_across_the_top": "the guest", "at_the_end": {"neighbours": {"N": {"count": 1, "shortest_Å": 2.26, "mean_Å": 2.26}, "Ta": {"count": 8, "shortest_Å": 2.5, "mean_Å": 2.82}}, "charge_e": -1.47, "volume_Å³": 23.1, "moment_μB": 0.0}, "jump_Å": 3.79, "neighbours_left_behind": 9, "other_atoms_that_moved_over_1_Å": [], "band": [[0.0, 0.0], [0.1, 0.15], [0.6, 0.26], [1.2, 0.54], [1.8, 0.08], [2.2, -0.6], [2.6, -0.83], [3.0, -0.92], [3.4, -0.89], [3.8, -1.09], [3.8, -1.19]], "moved_with_spin": false, "rise_in_the_cell's_pressure_from_start_to_top_GPa": -0.92, "estimated_change_at_a_relaxed_volume_eV": {"barrier": -0.03}}, "notes_on_the_results": {"doubts": ["At the end, the guest lies over 1 Å from its place in the hop of the host's own atom."]}}, {"hop": 2, "cell": 1, "between_sites_of": "Ta", "no_binding": "Beside the vacancy the guest led to an arrangement that is lower for the host's own atom too, and that gain would count as binding.", "doubts": ["Some of these results are doubtful; see the notes after them."], "barrier_eV": {"r²SCAN": 0.6, "PBEsol": 0.79, "RPBE": 0.53}, "end_over_start_eV": {"r²SCAN": -1.28, "PBEsol": -1.12, "RPBE": -1.26}, "substitution_energy_eV": {"r²SCAN": 2.1, "PBEsol": 2.26, "RPBE": 2.0}, "barrier_of_the_host's_own_atom_eV": {"r²SCAN": 1.17, "PBEsol": 1.09, "RPBE": 1.15}, "vacancy's_formation_energy_with_no_guest_eV": {"PBEsol": 1.79, "RPBE": 1.34}, "log10_of_the_hop's_rate_per_s": {"100 °C": {"r²SCAN": 4.8, "PBEsol": 2.2, "RPBE": 5.7, "spread": 3.5}, "400 °C": {"r²SCAN": 8.6, "PBEsol": 7.2, "RPBE": 9.1, "spread": 1.9}}, "in_r²SCAN": {"with_no_vacancy": {"distance_from_the_site_Å": 0.5, "neighbours": {"N": {"count": 2, "shortest_Å": 2.06, "mean_Å": 2.09}, "Ta": {"count": 9, "shortest_Å": 2.69, "mean_Å": 2.94}}, "charge_e": -0.52, "volume_Å³": 18.1, "moment_μB": 0.0}, "at_the_start": {"neighbours": {"N": {"count": 2, "shortest_Å": 2.19, "mean_Å": 2.25}, "Ta": {"count": 8, "shortest_Å": 2.68, "mean_Å": 2.93}}, "charge_e": -0.73, "volume_Å³": 20.8, "moment_μB": 0.0, "atoms_near": "N 2.14 0.35 -0.26; N -1.84 1.38 0.30; Ta -0.95 1.83 -1.71; Ta -1.80 -1.43 1.45; Ta 2.15 -1.66 -0.15; Ta -0.50 -2.52 -1.09; N -2.29 -1.60 -0.60; Ta 1.72 2.21 -0.71; Ta 2.20 0.61 1.88; N -1.16 0.03 2.75; Ta -0.75 3.09 0.79; Ta -2.57 -0.40 -2.24; N -1.01 -1.59 -3.00; N 1.78 -2.25 -2.14"}, "at_the_top": {"neighbours": {"N": {"count": 1, "shortest_Å": 2.16, "mean_Å": 2.16}, "Ta": {"count": 7, "shortest_Å": 2.49, "mean_Å": 2.88}}, "charge_e": -0.96, "volume_Å³": 22.6, "moment_μB": 0.0, "atoms_near": "N 1.94 0.38 0.88; Ta -1.32 2.02 -0.62; Ta 1.43 2.24 0.42; Ta 1.92 -1.68 0.89; Ta -0.80 -2.60 -0.08; N -2.46 -1.44 0.40; N -1.29 -1.57 -2.08; Ta -2.70 -0.28 -1.23; N -2.23 1.56 1.35; N 1.61 -2.33 -1.15; Ta -1.78 -1.16 2.34; Ta 3.16 0.63 -1.01; Ta 1.16 2.22 -2.50"}, "moving_most_across_the_top": "the guest", "at_the_end": {"neighbours": {"N": {"count": 1, "shortest_Å": 2.15, "mean_Å": 2.15}, "Ta": {"count": 9, "shortest_Å": 2.58, "mean_Å": 2.95}}, "charge_e": -1.07, "volume_Å³": 22.2, "moment_μB": 0.0}, "jump_Å": 2.52, "neighbours_left_behind": 5, "other_atoms_that_moved_over_1_Å": ["N 1.2"], "band": [[0.0, 0.0], [0.1, 0.08], [0.5, 0.3], [1.1, 0.61], [1.7, 0.13], [2.1, -0.29], [2.5, -0.61], [2.5, -1.06], [2.5, -1.36]], "other_bands'_tops_eV": ["0.61"], "moved_with_spin": false, "rise_in_the_cell's_pressure_from_start_to_top_GPa": 0.75, "estimated_change_at_a_relaxed_volume_eV": {"barrier": 0.03}}, "notes_on_the_results": {"doubts": ["At the start, a host atom lies over 1 Å from its place in the hop of the host's own atom.", "At the end, a host atom lies over 1 Å from its place in the hop of the host's own atom."]}}, {"hop": 3, "cell": 2, "between_sites_of": "Ta", "doubts": ["Some of these results are doubtful; see the notes after them."], "barrier_eV": {"r²SCAN": 0.55, "PBEsol": 0.44, "RPBE": 0.5}, "end_over_start_eV": {"r²SCAN": 0.39, "PBEsol": 0.16, "RPBE": 0.36}, "substitution_energy_eV": {"r²SCAN": -0.6, "PBEsol": -0.45, "RPBE": -0.49}, "binding_to_the_vacancy_eV": {"r²SCAN": 0.28, "PBEsol": 0.1, "RPBE": 0.34}, "activation_over_the_host's_own_atom_eV": {"r²SCAN": -0.44, "PBEsol": -0.24, "RPBE": -0.55}, "barrier_of_the_host's_own_atom_eV": {"r²SCAN": 0.72, "PBEsol": 0.58, "RPBE": 0.71}, "vacancy's_formation_energy_with_no_guest_eV": {"r²SCAN": 1.71, "PBEsol": 1.98, "RPBE": 1.4}, "log10_of_the_hop's_rate_per_s": {"100 °C": {"r²SCAN": 5.4, "PBEsol": 7.0, "RPBE": 6.1, "spread": 1.6}, "400 °C": {"r²SCAN": 9.0, "PBEsol": 9.9, "RPBE": 9.4, "spread": 0.9}}, "in_r²SCAN": {"with_no_vacancy": {"distance_from_the_site_Å": 0.3, "neighbours": {"Ta": {"count": 9, "shortest_Å": 2.66, "mean_Å": 2.9}}, "charge_e": -1.62, "volume_Å³": 23.2, "moment_μB": 0.0}, "at_the_start": {"neighbours": {"Ta": {"count": 7, "shortest_Å": 2.61, "mean_Å": 2.87}}, "charge_e": -1.43, "volume_Å³": 24.9, "moment_μB": 0.0, "atoms_near": "Ta -2.05 -1.60 -0.19; Ta -0.17 -1.17 2.33; Ta 2.16 0.36 -1.45; N -0.52 2.60 0.61; Ta -2.54 1.32 0.41; N 1.54 -1.52 -2.01; Ta 1.61 -2.47 -0.22; Ta -0.18 2.57 -1.59; N 0.59 0.62 3.11; N -1.66 -1.77 -2.16; N -2.13 1.97 -1.52; Ta -2.23 0.22 -2.54; N 0.60 -3.29 1.32"}, "at_the_top": {"neighbours": {"Ta": {"count": 7, "shortest_Å": 2.53, "mean_Å": 2.97}}, "charge_e": -1.2, "volume_Å³": 24.9, "moment_μB": 0.0, "atoms_near": "Ta 1.42 0.05 -2.09; Ta -1.22 -1.51 1.85; N -0.52 0.38 2.65; N -1.58 2.37 0.16; Ta 0.59 -2.78 -0.67; Ta 0.37 2.78 0.86; N 0.48 -1.82 -2.45; Ta 1.43 -0.51 2.69; Ta -1.19 2.33 -1.98; N 2.34 2.38 0.29; Ta 3.01 -1.47 0.12; Ta -3.01 -1.77 -0.56"}, "moving_most_across_the_top": "the guest", "at_the_end": {"neighbours": {"Ta": {"count": 7, "shortest_Å": 2.64, "mean_Å": 2.93}}, "charge_e": -1.21, "volume_Å³": 24.8, "moment_μB": 0.0}, "jump_Å": 1.92, "neighbours_left_behind": 4, "other_atoms_that_moved_over_1_Å": ["Ta 1.1"], "band": [[0.0, 0.0], [0.3, 0.14], [0.8, 0.45], [1.1, 0.54], [1.6, 0.4], [1.8, 0.24], [1.9, 0.21], [1.9, 0.37], [1.9, 0.32]], "band's_warnings": ["neb_end_point"], "other_bands'_tops_eV": ["0.81"], "moved_with_spin": false, "rise_in_the_cell's_pressure_from_start_to_top_GPa": -0.23, "estimated_change_at_a_relaxed_volume_eV": {"barrier": 0.0}}, "notes_on_the_results": {"doubts": ["At the start, a host atom lies over 1 Å from its place in the hop of the host's own atom.", "At the end, the guest lies over 1 Å from its place in the hop of the host's own atom."]}}, {"hop": 4, "cell": 3, "between_sites_of": "Ta", "no_barrier": "From both sites the guest relaxed to within 1 Å of one place, so it makes no hop between them.", "no_binding": "The guest's places with and without the vacancy are 3.1 Å apart, so the difference between two sites would count as binding.", "doubts": ["At the start, the guest lies over 1 Å from its place in the hop of the host's own atom."], "substitution_energy_eV": {"r²SCAN": 2.64, "PBEsol": 2.93, "RPBE": 2.42}, "barrier_of_the_host's_own_atom_eV": {"r²SCAN": 0.5, "PBEsol": 0.61, "RPBE": 0.48}, "vacancy's_formation_energy_with_no_guest_eV": {"PBEsol": 2.78, "RPBE": 2.59}, "in_r²SCAN": {"with_no_vacancy": {"distance_from_the_site_Å": 0.5, "neighbours": {"N": {"count": 3, "shortest_Å": 2.16, "mean_Å": 2.3}, "Ta": {"count": 8, "shortest_Å": 2.73, "mean_Å": 2.93}}, "charge_e": -0.44, "volume_Å³": 18.8, "moment_μB": 0.0}, "at_the_start": {"neighbours": {"N": {"count": 1, "shortest_Å": 2.45, "mean_Å": 2.45}, "Ta": {"count": 10, "shortest_Å": 2.67, "mean_Å": 2.94}}, "charge_e": -1.5, "volume_Å³": 23.1, "moment_μB": 0.0}}}], "run_times": ["r²SCAN relaxations and elastic bands in our DFT code, for a hop into a vacancy, 6 runs (107 atoms): 40 to 103 s each on one H200.", "searches for lower electronic states, and single points in r²SCAN, PBEsol and RPBE, in our DFT code, 10 runs (107 to 108 atoms): 53 to 183 s each on one H200.", "a search for paths on the learned potential PET-MAD-S 1.6, 4 runs (107 atoms): 101 to 663 s each on 4 vCPUs (AMD EPYC).", "r²SCAN relaxations and elastic bands in our DFT code, for a hop into a vacancy, 2 runs (107 atoms): 417 to 2,572 s each on 16 vCPUs (AMD EPYC).", "r²SCAN relaxations in our DFT code, of a guest on the host's site, 4 runs (108 atoms): 391 to 718 s each on 8 vCPUs (AMD EPYC).", "searches for lower electronic states, and single points in r²SCAN, PBEsol and RPBE, in our DFT code, 2 runs (107 atoms): 150 to 153 s each on one H100.", "searches for lower electronic states, and single points in r²SCAN, PBEsol and RPBE, in our DFT code, 3 runs (108 atoms): 1,455 to 2,796 s each on 16 vCPUs (AMD EPYC).", "r²SCAN relaxation of an element's crystal in our DFT code, 2 runs (1 atoms): 10 to 21 s each on 8 vCPUs (AMD EPYC).", "PBEsol relaxation of an element's crystal in our DFT code, 2 runs (1 atoms): 7 to 16 s each on 8 vCPUs (AMD EPYC).", "RPBE relaxation of an element's crystal in our DFT code, 2 runs (1 atoms): 7 to 20 s each on 8 vCPUs (AMD EPYC)."]}